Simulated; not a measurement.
{"formula": "AgAsSe2", "space_group": "R-3m", "property": "relaxed structure and ground state", "method": {"name": "r²SCAN", "program": "VASP 6.6.1", "in_general": "The crystal is relaxed with density functional theory in VASP, a plane-wave PAW code, using r²SCAN, a meta-GGA functional, with spin. DFT starts from a learned potential's guess (PET-MAD or PET-OMat) where that lies near the starting structure, and from the starting structure too where the guess goes far. A few collinear magnetic orders are tried wherever a moment survives, and the relaxation keeps the starting symmetry unless such an order lowers it. All this is at 0 K, for perfectly ordered crystals, without zero-point energy, spin–orbit coupling, a Hubbard U or long-range dispersion forces. VASP gives the energies, forces and stresses, and our own optimiser moves the atoms and the cell, with the stress corrected for the finite cutoff."}, "structure": {"cell": {"a": 3.891, "c": 19.621}, "sites": [["Ag", "3a", 0, 0, 0], ["As", "3b", 0, 0, 0.5], ["Se", "6c", 0, 0, 0.2454]], "relaxed_in": "r²SCAN", "starting_structure": "a measured one from the Crystallography Open Database", "before_relaxation": {"space_group": "R-3m", "cell": {"a": 3.915, "c": 20.376}, "sites": [["Ag", "3a", 0, 0, 0], ["As", "3b", 0, 0, 0.5], ["Se", "6c", 0, 0, 0.24]]}}, "values": {"volume_Å3_per_atom": 21.44, "density_g_per_cm3": 6.6, "formation_energy_eV_per_atom": -0.083, "cohesive_energy_eV_per_atom": 2.78, "band_gap_eV": 0.11, "least_direct_gap_eV": 0.93, "magnetic_order": "none"}, "measured": ["Measured at an unlisted temperature: a = 3.915 Å and c = 20.376 Å (Izvestiya Vysshikh Uchebnykh Zavedenii, Khimiya i Khimicheskaya Tekhnologiya 28, 7, 1985; COD 1509200). The relaxed volume is 4.9% smaller. In the measured cell, the relaxed fractional coordinates put every atom within 0.11 Å of its measured place."], "notes_on_the_results": {"notes": ["Relaxed AgAsSe₂: space group R-3m, 4 atoms in the primitive cell, 21.44 Å³ per atom, 6.60 g/cm³", "Neighbours: Ag has 6 Se at 2.83 Å [AgSe₆ octahedron, angles 87 to 93°]. As has 6 Se at 2.73 Å [AsSe₆ octahedron]. Se has 3 As at 2.73 Å and 3 Ag at 2.83 Å. The shortest Ag–Ag distance is 3.89 Å.", "Formation energy: −0.083 eV per atom, from fcc Ag (space group Fm-3m), black As (space group Cmce, not its usual form) and trigonal Se (space group P3_121).", "Magnetism: no moments survive from a start with parallel spins.", "Band gap (r²SCAN): 0.11 eV, indirect, from a point near k = (0.21, 0.21, 0) to the zone-boundary point k = (0, 0, 1.5). The least direct gap is 0.93 eV, at a point near k = (0, 0.18, 0.19). Here k is in the reciprocal axes of the conventional cell."]}, "run_times": {"this_calculation": ["VASP, r²SCAN single point, 2 runs (4 atoms): 48 s (64 k-points, spin-polarised, light settings) and 74 s (256 k-points) on 4 vCPUs (AMD EPYC).", "The learned potential PET-OMat, finite-difference Hessian to precondition DFT's relaxation, 2 runs (4 atoms): 10 to 12 s each on 4 vCPUs (AMD EPYC).", "VASP, r²SCAN relaxation, 2 runs (4 atoms, 3 steps): 1.8 min (108 k-points) and 2.1 min (256 k-points) on 4 vCPUs (AMD EPYC).", "VASP, r²SCAN single point with band energies (4 atoms, 256 k-points, bands at 269 k-points): 4.0 min on 4 vCPUs (AMD EPYC).", "Together these used 41 vCPU-minutes."]}}